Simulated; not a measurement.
{"formula": "MgPd2In3", "space_group": "Cmcm", "property": "orbital make-up of the electronic states", "method": {"name": "r²SCAN, with Löwdin's projections of the states", "program": "our DFT code", "known_error": "In our tests on 61 crystals, our DFT code and VASP agreed within 0.05 eV on a centre and 1 point on a share nine times in ten, but another choice of orbitals often changes a share by 10 to 60% of itself, and typically moves a centre by 0.1 eV, or by 0.3 for an early metal's d and 0.7 for a metal's p."}, "notes": ["Our DFT code projects the states on free atoms' orbitals, made orthogonal by Löwdin's method, and our own script averages over energy, so counts and shares are approximate.", "A shell's centre is the mean energy of the middle 80% of its filled states, over all its element's atoms, and its marks are the means around their 10% and 90% points. Its count includes its share of the bonds, so a formally empty shell has one too.", "Energies are from the Fermi level, and states are counted down to −12 eV, or −17 for In 5s and In 5p. A shell may have gaps between its marks, so its centre is a mean and needn't be a level. Weight in a distant band can pull a mark far out, and the centre too.", "Densities of states are of both spins, and are converged to about 5%, except beside narrow peaks and in dips. Those at the Fermi level are averaged over about 0.1 eV, so beside a steep edge they take in its tail.", "The rest of the states lies in shells that aren't named, such as most elements' outer s, or in no orbital, as between the atoms. Most metals' empty p shells aren't projected on, so their neighbours' counts and shares take in part of that weight.", "These states are calculated without spin–orbit coupling, which would split In 5p."], "values": {"filled_shells": {"Pd 4d": {"electrons_per_atom": 9.4, "centre_eV": -3.46, "lower_mark_eV": -4.8, "upper_mark_eV": -2.2}, "In 5s": {"electrons_per_atom": 1.1, "centre_eV": -5.88, "lower_mark_eV": -8.4, "upper_mark_eV": -1.8}, "In 5p": {"electrons_per_atom": 2.1, "centre_eV": -3.12, "lower_mark_eV": -7.0, "upper_mark_eV": -0.6}}, "states_at_the_fermi_level_per_eV_per_atom": 0.22, "mean_states_per_eV_per_atom_in_ranges_from_the_fermi_level": {"−1.5 to 0 eV": 0.38, "−0.3 to 0 eV": 0.23, "0 to 0.3 eV": 0.23, "0 to 1.5 eV": 0.34}, "shares_at_the_fermi_level_percent": {"In 5p": 56, "Pd 4d": 19, "In 5s": 11, "the rest": 14}, "states_at_the_fermi_level_per_eV_per_atom_of_its_element": {"Pd 4d": 0.13, "In 5s": 0.048, "In 5p": 0.24}}, "structure": {"cell": {"a": 12.55, "b": 8.662, "c": 4.582}, "sites": [["Mg", "4c", 0, 0.143, 0.25], ["Pd", "8g", 0.1199, 0.8783, 0.25], ["In", "4c", 0, 0.606, 0.25], ["In", "8g", 0.2498, 0.6294, 0.25]], "relaxed_in": "r²SCAN", "starting_structure": "a calculated one from the Alexandria database"}, "ground_state": {"method": "r²SCAN", "program": "our DFT code", "energy_above_hull_meV_per_atom": 18, "magnetic_order": "none"}, "notes_on_the_results": {"notes": ["Within 1.5 eV of the Fermi level the density of states, per eV and atom and averaged over about 0.1 eV, is highest (0.49) at −1.40 eV. Within 1.5 eV of the Fermi level it is lowest (0.22) at −0.05 eV."]}, "run_times": {"this_property": ["Our DFT code, r²SCAN single point with density of states (12 atoms, 200 k-points, 1,134-point k-mesh for the density of states): 39 s on 16 vCPUs (AMD EPYC)."]}}